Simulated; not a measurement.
{"formula": "Ti2Rh", "space_group": "I4/mmm", "property": "core-level binding energy in X-ray photoemission", "of": {"line": "Rh 3d5/2"}, "method": {"name": "HSE06 without the valence electrons' spin–orbit coupling, with a core electron lifted to the Fermi level on one atom in a supercell of 27 atoms, and the valence electrons relaxed (ΔSCF)", "program": "dft", "known_error": "In our tests without moments, this calculation in HSE06 put 15 measured lines of elements past Ti too low by 0.4 to 2.8 eV, so only differences between one element's crystals should be set against measurements."}, "notes": ["The energies are the calculation's own, with no measured line to set their scale. In the supercell, the DFT code's search for a lower state of the electrons was off. Satellites, vibrations and surfaces are left out."], "structure": {"cell": {"a": 3.049, "c": 9.808}, "sites": [["Ti", "4e", 0, 0, 0.3384], ["Rh", "2a", 0, 0, 0]], "relaxed_in": "r²SCAN", "starting_structure": "a calculated one from the Materials Project"}, "values": {"binding_energy_from_the_fermi_level_eV": 305.85, "counted_from": "the Fermi level"}, "ground_state": {"method": "r²SCAN", "program": "dft", "energy_above_hull_meV_per_atom": 0, "magnetic_order": "none"}, "notes_on_the_results": {"notes": ["The same calculation in plain r²SCAN gives 307.94 eV. Part of that difference is the core's own, and alike in all of the element's crystals."]}, "run_times": {"this_property": ["HSE06 single point (3 atoms, 576 k-points): 26 s on 16 vCPUs (AMD EPYC).", "HSE06 ΔSCF core-level binding energy from a ground state and a spin-polarised core-hole run (27 atoms, 4×4×4 k-mesh): 15 min on 16 vCPUs (AMD EPYC).", "r²SCAN single point (3 atoms, 576 k-points): 4 s on 4 vCPUs (AMD EPYC).", "r²SCAN ΔSCF core-level binding energy from a ground state and a spin-polarised core-hole run (27 atoms, 4×4×4 k-mesh): 39 s on 16 vCPUs (AMD EPYC).", "Together these used 4.3 vCPU-hours."]}}